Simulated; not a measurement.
{"material": "amorphous Si₇₀Al₂₀Ca₁₀ oxynitride with 42% N", "family": "silicate glasses and oxynitrides", "design": {"base": "Si", "second": "Ca", "second_percent": 10, "third": "Al", "third_percent": 20, "fourth": null, "fourth_percent": 0, "nitrogen": 42}, "nominal_atomic_percent": {"Al": 8.04, "Ca": 4.02, "N": 25.12, "O": 34.68, "Si": 28.14}, "method": "The learned potential PET-MAD-S 1.6 cooled 6 melts of about 100 atoms (starting temperature 3700 to 4400 K) at 82 to 97 K/ps, with its pressure corrected to DFT's, to 45% of their starting temperature, and then to 300 K in a few ps. r²SCAN+rVV10 then relaxed each glass's atoms and volume at 0 K. Springs kept the hot anions from pairing. So fast a quench leaves more disorder than a real glass has, and the composition may really crystallise or unmix. VASP then calculated the cells in r²SCAN+rVV10 at one k-point, without spin. A cell counts as relaxed if no force is over 0.15 eV/Å. A learned potential proposes how the ions follow a strain or a field, and directions in which it slides are pinned. That can leave one cell's modulus a fifth too high. The moduli are Voigt's averages, an upper bound. Neighbours are counted within 1.32 times the cation's usual distance to its three nearest anions, and their means are over the cations. The mean bond length averages each kind of bond's median. The formation energy is from the elements' crystals and molecules, whose runs had their own cutoff and k-meshes, with no correction. The electrons' responses are plain r²SCAN's. The spectrum is of independent electrons on a finer mesh, with the empty bands raised by HSE06's shift. Tauc's line is fitted where α is 30,000 to 200,000 per cm, and no gap is given where it ends well below the cells' lowest transitions. The index is at 633 nm, from ε∞ in a finite field, with that spectrum's dispersion.", "check_against_measurements": {"summary": "Against measurements on dense films and bulk glasses of oxides and oxynitrides, this method's mean error, and its root-mean-square error in a change, were: density 1% low and 5% (45 cases); Young's modulus 18% low and 21% (29 cases); index 1% high and 3% (34 cases); dielectric constant κ 3% low and 37% (76 cases); Tauc gap 13% low and 23% (31 cases, and 1 with no value). Over amorphous materials of all sorts, they were 1% high and 2% for 50 bond lengths, and 1% high and 13% for 53 coordination numbers. No formation energy or thermal conductivity was compared.", "properties": {"density": {"bar": "met", "least_change_taken_as_resolved": "12%"}, "Young's modulus": {"bar": "missed, with an error in a change of 21% (23% among films), against a bar of 11% and 64% for predicting no change", "least_change_taken_as_resolved": "26%"}, "refractive index": {"bar": "missed, with an error in a change of 4.1% among films, against a bar of 3.5% and 19% for predicting no change", "least_change_taken_as_resolved": "7%"}, "dielectric constant κ": {"bar": "missed, with an error in a change of 37% (45% among films), against a bar of 15% and 90% for predicting no change", "least_change_taken_as_resolved": "45%"}, "Tauc gap": {"bar": "missed, with an error in a change of 23%, against a bar of 9% and 39% for predicting no change", "least_change_taken_as_resolved": "26%"}, "mean bond length": {"bar": "missed, with an error in a change of 2.7% among films, against a bar of 2% and 22% for predicting no change", "least_change_taken_as_resolved": "4%"}, "mean coordination number": {"bar": "missed, with an error in a change of 13% (15% among films), against a bar of 10% and 69% for predicting no change", "least_change_taken_as_resolved": "17%"}}}, "density_g_per_cm3": {"mean": 2.818, "standard_error": 0.034, "cells": 6}, "youngs_modulus_gpa": {"mean": 143.92, "standard_error": 3.757, "cells": 6}, "refractive_index": {"mean": 1.773, "standard_error": 0.004, "cells": 4}, "static_dielectric_constant": {"mean": 7.854, "standard_error": 0.276, "cells": 4}, "tauc_gap_ev": {"mean": 5.346, "standard_error": 0.121, "cells": 4}, "mean_coordination": {"mean": 4.25, "standard_error": 0.021, "cells": 6}, "mean_bond_length_angstrom": {"mean": 1.825, "standard_error": 0.004, "cells": 6}, "formation_energy_ev_per_atom": {"mean": -2.204, "standard_error": 0.017, "cells": 6}, "reuss_lower_bound_on_youngs_modulus_gpa": 133.892, "neighbours": {"Al": {"N": {"number": 1.812, "median_distance_angstrom": 1.876}, "O": {"number": 2.375, "median_distance_angstrom": 1.79}}, "Ca": {"N": {"number": 1.875, "median_distance_angstrom": 2.496}, "O": {"number": 4.333, "median_distance_angstrom": 2.437}}, "N": {"Al": {"number": 0.58, "median_distance_angstrom": 1.876}, "Ca": {"number": 0.3, "median_distance_angstrom": 2.496}, "Si": {"number": 2.347, "median_distance_angstrom": 1.723}}, "O": {"Al": {"number": 0.551, "median_distance_angstrom": 1.79}, "Ca": {"number": 0.502, "median_distance_angstrom": 2.437}, "Si": {"number": 1.536, "median_distance_angstrom": 1.642}}, "Si": {"N": {"number": 2.095, "median_distance_angstrom": 1.723}, "O": {"number": 1.893, "median_distance_angstrom": 1.642}}}, "spectrum": {"note": "Near and below the gap it includes the defect states that so fast a quench leaves.", "photon_energy_ev": [4.3, 4.8, 5.3, 5.8, 6.3, 6.8, 7.3, 7.8, 8.3], "epsilon_2": [0.001, 0.012, 0.044, 0.134, 0.312, 0.595, 1.073, 1.464, 2.055]}, "notes_on_the_results": {"remarks": ["HSE06's highest filled and lowest empty levels at Γ, which may be a defect's, lie 4.52, 4.47, 4.28, 4.92 eV apart in the cells. It puts the six levels on each side of the gap 1.00 eV further apart, on average, than r²SCAN does.", "Tauc's line is fitted to the cells' mean r²SCAN spectrum of independent electrons, raised by that much, where α is 30,000 to 200,000 cm⁻¹. α first reaches 10,000 cm⁻¹ at 5.50 eV and 100,000 cm⁻¹ at 6.85 eV.", "The cells' own indices are 1.783, 1.767, 1.770, 1.771, and those cells' mean density is 2.852 g/cm³."]}, "run_times": ["melt and quench on the learned potential PET-MAD-S 1.6 (with VASP's single points, to correct its pressure), 6 runs (97 to 102 atoms): 2,537 to 7,152 s each on 4 vCPUs (AMD EPYC, Intel Xeon).", "r²SCAN+rVV10 relaxation in VASP, 6 runs (97 to 102 atoms): 349 to 483 s each on 16 vCPUs (AMD EPYC).", "r²SCAN response to a field in VASP, 4 runs (97 to 102 atoms): 695 to 1,703 s each on 16 vCPUs (AMD EPYC, Intel Xeon).", "r²SCAN+rVV10 force constants in VASP, 4 runs (97 to 102 atoms): 435 to 703 s each on 16 vCPUs (AMD EPYC, Intel Xeon).", "r²SCAN+rVV10 elastic constants in VASP, 6 runs (97 to 102 atoms): 595 to 1,030 s each on 16 vCPUs (AMD EPYC, Intel Xeon).", "HSE06 levels in VASP, 4 runs (97 to 102 atoms): 101 to 193 s each on 16 vCPUs (AMD EPYC, Intel Xeon).", "r²SCAN optical spectrum in VASP, 4 runs (97 to 102 atoms): 347 to 599 s each on 16 vCPUs (AMD EPYC, Intel Xeon)."]}